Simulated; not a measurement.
{"formula": "Sr2BiScO6", "space_group": "P2_1/c", "property": "point defect", "of": {"defect": "Sn on Bi's site"}, "method": {"name": "r²SCAN supercell at one k-point, searched from several starting structures in PBEsol, relaxed in VASP, given its energies by single points in our DFT code, corrected for its size, and set against HSE06's band edges", "program": "VASP 6.6.1 for the supercells' structures, with our DFT code for their energies, our DFT code for the band edges and the permittivity, and pydefect 0.10.1 for the correction", "known_error": "Twenty-four acceptors' levels were 0.26 eV from measured ones on average, and mostly too deep, and localised holes were up to 0.8 eV too deep; formation energies were 0.5 eV off for Schottky and Frenkel pairs, nearly all in halides, and a like calculation of neutral oxygen vacancies was 0.8 eV off. All those tests but the oxygen vacancies' had VASP's energies for the supercells, and not our DFT code's. The cells weren't relaxed again in our DFT code, which would usually change the energies only slightly. A capture's relaxation and emission peak are more sensitive to that."}, "notes": ["Charges from +3 to −1 were calculated, in a supercell of 80 atoms whose images lie 11.6 Å apart. There, at one mean-value k-point, away from Γ, VASP relaxed 14 defect structures with PBEsol, and then, with r²SCAN, the best at each charge that the defect held. A relaxation stops, often at its first step in the second functional, once it is predicted to gain under 4 meV more in the first or 8 meV in the second, and that gain is counted. One that runs out of steps may have up to 50 meV left. The size correction (after Kumagai and Oba) uses a static permittivity of 19 to 22 by axis.", "The remaining notes are on the crystal's structure and ground state.", "The gap in r²SCAN is typically 20 to 30% too narrow, by our tests."], "caution": "Some of these results are doubtful; see the notes after them.", "values": {"host_band_gap_eV": 3.71, "stable_charges": null, "transition_levels": [{"charges": "+1/0", "above_valence_band_eV": null, "below_conduction_band_eV": null}, {"charges": "0/-1", "above_valence_band_eV": null, "below_conduction_band_eV": null}], "formation_energy_with_fermi_level_at_valence_band_top_eV": {"+3": null, "+1": null, "0": 1.11, "-1": 2.12}, "formation_energy_with_fermi_level_in_mid_gap_eV": 0.27, "growth_for_these_energies": {"favours_the_defect": "most", "chemical_potentials_from_elements_at_0_K_eV": {"Sn": -4.12, "Bi": -2.12}, "in_equilibrium_with": ["O₂ gas at 1000 K and 1 bar", "solid SrSc₂O₄ from the Materials Project", "solid SrSnO₃ from the Materials Project", "solid Sr₂SnO₄ from the Materials Project"]}, "unpaired_electrons": {"+1": null, "0": 1, "-1": 0}, "capture_of_a_carrier": {"charge_before": 0, "captures": "electron", "zero_phonon_line_eV": 2.7, "relaxation_energy_eV": 0.95, "mean_phonon_energy_meV": 52, "huang_rhys_factor": 18.3, "classical_barrier_to_nonradiative_capture_eV": 0.8, "emission_peak_if_radiative_eV": 1.75, "emission_width_at_300_K_eV": 0.6}}, "structure": {"cell": {"a": 5.784, "b": 5.827, "c": 10.031, "beta": 125.2}, "sites": [["Sr", "4e", 0.2572, 0.0334, 0.7501], ["Bi", "2a", 0, 0, 0], ["Sc", "2d", 0.5, 0, 0.5], ["O", "4e", 0.1758, 0.0187, 0.2499], ["O", "4e", 0.2512, 0.7135, 0.0391], ["O", "4e", 0.3257, 0.2134, 0.0391]], "relaxed_in": "r²SCAN", "starting_structure": "a calculated one from the Alexandria database"}, "ground_state": {"method": "r²SCAN", "program": "our DFT code", "energy_above_hull_meV_per_atom": 0, "magnetic_order": "none"}, "notes_on_the_results": {"notes": ["Aligned by the mean electrostatic potential, HSE06's valence-band top lies 0.75 eV below r²SCAN's, and its conduction-band bottom 0.35 eV above r²SCAN's, whose gap is 2.60 eV with the supercell's settings. These values leave out spin–orbit coupling, which widens the ground state's gap by 0.04 eV. Unless it is said below, a deep level stays put while those edges move, so its depth changes by that edge's shift.", "The formation energies and levels are from single points in our DFT code with r²SCAN, at the same k-point, on the structures that VASP relaxed: the perfect cell's and the defect's at charges of +3, +2, +1, 0 and −1, and also as the trapped hole distorts it. The elements' energies are our DFT code's too, as the chemical potentials are. The structures, the spins, the orbitals that decide which states count and the relaxation that follows a capture are VASP's. So are r²SCAN's own gap and band edges above, and the energy by which the perfect crystal traps a carrier, which therefore compares only roughly with the energies here.", "The level (+1/0) isn't settled, since if the localised hole comes out too deep, it comes out too near the valence band. At the level (0/−1) the hole is localised on a single O (one with 1 Sc, 1 Sn and 3 Sr neighbours). Its energy is taken from the orbital that it empties, in the distorted cell with that orbital filled, since r²SCAN would spread it out, and moves with the valence-band top from r²SCAN to HSE06.", "At a charge of −1, it has 6 O at 2.07 Å, where Bi had 6 O at 2.10 Å. At a charge of +1, it has 6 O at 1.98 to 2.19 Å, where Bi had 6 O at 2.10 Å, and one O atom has moved 1.0 Å off its site. At a charge of 0 the defect has the localised hole. 61% of its orbital is on one O, with 20% on another O nearby. The first O's bond to Sc, of 2.06 Å, lengthens by 0.14 Å, its bond to Sn, of 2.08 Å, lengthens by 0.04 Å, and its 3 bonds to Sr, of 2.54 to 2.81 Å, change by between −0.02 and +0.15 Å.", "At a charge of 0 the defect can capture an electron from the conduction-band bottom, which frees 2.70 eV. The atoms then move, by 2.2 amu^½ Å in mass-weighted distance, and give 0.95 eV to phonons, so the emission peaks at 1.75 eV. Of that relaxation, 0.33 eV is the correction for the cell's size, mostly for the ions' polarisation beyond it. The motion and its forces are only those within the cell. By the forces that set off that motion, the phonons' mean energy is 52 meV, and so the Huang–Rhys factor is 18. That makes the band 0.52 eV wide at half its height in the cold, and 0.60 eV at 300 K. The two states' parabolas cross 0.80 eV up, which is the classical barrier to capture without light. Any error in HSE06's gap passes into these energies. Stiff modes rule the phonons' mean energy, so the Huang–Rhys factor is a lower bound. The electron is taken from its band's edge, though by this method it first traps itself in this crystal, by 0.53 eV, which would lower the zero-phonon line by as much. In our tests in GaN, this method's emission peaks were 0.15 to 0.9 eV too low.", "By this method a hole also traps itself in the perfect crystal, by 0.48 eV, so no more than the rest of its depth binds it to the defect.", "O₂ is taken as no richer than at 1000 K and 1 bar, and all else is at 0 K. With the Fermi level less than 1.59 eV below the conduction-band bottom its energy is below zero, so it would form until it had pushed the Fermi level back.", "At a charge of +3, where it isn't stable, the last carriers may be the band's own, which only so small a cell holds near the defect. The charge 0 is stable by only 0.27 eV, which is within this method's error, so it may not be stable at all. This Sn has no valence electron left to give once the defect's charge is −1, so at +1 the further holes are on the host's atoms, some of which may have formed a new bond. Only the nearest neighbours are listed, so longer bonds may be left out. In such a compound of Bi, HSE06's gap may be too wide as well as too narrow, and the levels' depths err with it. The edges' error also passes into the formation energies of charged states, and of those with a shallow or localised carrier.", "With two or more holes, this defect may have a lower structure than the search found, since two O atoms can then bond, and not every pair was tried. So the values that this is likeliest to change aren't given, and the others are for the structures that were found."]}, "run_times": {"this_property": ["Our DFT code, r²SCAN single point, 8 runs: from 10 s (20 atoms, 36 k-points) to 7.1 min (80 atoms, 1 k-point, spin-polarised) on 4 vCPUs (Intel Xeon), summing to 22 min.", "Our DFT code, HSE06 single point with band energies (20 atoms, 36 k-points, bands at 5 k-points): 91 s on 16 vCPUs (Intel Xeon).", "Our DFT code, r²SCAN single point with band energies, 2 runs (20 atoms, 64 k-points): 45 s (bands at 14 k-points) and 52 s (bands at 4 k-points) on 4 vCPUs (Intel Xeon).", "Our DFT code, r²SCAN DFPT Γ-point phonons, permittivity and Born charges with their ground state (20 atoms, 60 k-points, 144-point k-mesh for the field's response in a reduced basis): 12 min on 16 vCPUs (Intel Xeon).", "pydefect, finite-size charge corrections, 23 runs: 2 to 3 s each on 4 vCPUs (AMD EPYC), summing to 52 s.", "Its runs, timed or not, include those on the perfect crystal, and any on an element, but not those behind its hull of competing phases."]}}